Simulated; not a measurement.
{"formula": "BaLaMg10", "space_group": "Pmmm", "property": "electric field gradients and quadrupole couplings", "method": {"name": "r²SCAN", "program": "dft", "known_error": "In our tests on 74 crystals, 83 quadrupole couplings of various elements lay typically 10% from the measured ones, and within 25% four times in five, though small ones can be far off."}, "notes": ["The gradients are for atoms at rest. Vzz is the tensor's principal value of largest size. A coupling is the size of eQVzz/h, for the isotope's tabulated quadrupole moment Q (Stone, IAEA, INDC(NDS)-0833, 2021). A site's number counts its element's sites in the structure's order."], "caution": "Some of these results are doubtful; see the notes after them.", "values": {"sites": {"Ba": {"Vzz_1e21_V_per_m2": -1.73, "asymmetry": 0.87, "isotope": "137Ba", "quadrupole_coupling_size_MHz": 9.87, "highest_NQR_line_MHz": 5.52}, "La": {"Vzz_1e21_V_per_m2": 1.15, "asymmetry": 0.69, "Vzz_axis": "along b", "isotope": "139La", "quadrupole_coupling_size_MHz": 5.71, "highest_NQR_line_MHz": 1.16}, "Mg1": {"Vzz_1e21_V_per_m2": null}, "Mg2": {"Vzz_1e21_V_per_m2": 0.8, "asymmetry": 0.31, "isotope": "25Mg", "quadrupole_coupling_size_MHz": 3.86, "highest_NQR_line_MHz": 1.14}, "Mg3": {"Vzz_1e21_V_per_m2": 0.66, "asymmetry": 0.98, "isotope": "25Mg", "quadrupole_coupling_size_MHz": 3.16, "highest_NQR_line_MHz": 0.84}, "Mg4": {"Vzz_1e21_V_per_m2": -0.88, "asymmetry": 0.48, "isotope": "25Mg", "quadrupole_coupling_size_MHz": 4.23, "highest_NQR_line_MHz": 1.22}, "Mg5": {"Vzz_1e21_V_per_m2": 0.4, "asymmetry": 0.1, "isotope": "25Mg", "quadrupole_coupling_size_MHz": 1.94, "highest_NQR_line_MHz": 0.582}}}, "structure": {"cell": {"a": 5.008, "b": 6.189, "c": 10.722}, "sites": [["Ba", "1a", 0, 0, 0], ["La", "1g", 0, 0.5, 0.5], ["Mg", "1d", 0.5, 0, 0.5], ["Mg", "1f", 0.5, 0.5, 0], ["Mg", "2q", 0, 0, 0.3398], ["Mg", "2r", 0, 0.5, 0.1751], ["Mg", "4v", 0.5, 0.2567, 0.2606]], "relaxed_in": "r²SCAN", "starting_structure": "a calculated one from the Alexandria database"}, "ground_state": {"method": "r²SCAN", "program": "dft", "energy_above_hull_meV_per_atom": 21, "magnetic_order": "none"}, "notes_on_the_results": {"notes": ["In 10²¹ V/m², Vzz comes out as +0.16 (asymmetry 0.87) at Mg1. That isn't given as a value, since it changes much with the k-points.", "At La, a coarser mesh of k-points changes the gradient by 10%.", "At Ba, Mg2, Mg3, Mg4 and Mg5, a coarser mesh of k-points may change the gradient by up to a quarter, or by 0.04 × 10²¹ V/m² where it is small.", "Where the asymmetry is near 1, Vzz's sign and axis say little."]}, "run_times": {"this_property": ["r²SCAN single point with electric field gradients, 2 runs (12 atoms): 9 s (280 k-points) and 14 s (576 k-points) on 16 vCPUs (AMD EPYC)."]}}